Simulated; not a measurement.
{"formula": "SrCaNiF6", "space_group": "P-31c", "property": "refractive index and optical absorption", "method": {"name": "r²SCAN+U by independent particles, moved to HSE06's gap, without excitons, local fields, phonons or spin–orbit coupling", "program": "dft", "known_error": "We have no test on magnets, and in our tests on 54 other crystals with direct gaps over 1.2 eV, it missed the refractive index measured below the gap by 3% on average."}, "notes": ["In a magnet one shift for all transitions is crude, and those within an ion's own shell, which colour many such crystals, are missing.", "The onsets share the error of HSE06's gap. In our tests on 44 magnetic insulators of 3d metals, HSE06 missed the measured gap, mostly an edge of absorption, by 0.7 eV on average, and was usually too wide.", "Coordinates of k are in the reciprocal axes of the conventional cell.", "The remaining notes are on the crystal's structure and ground state.", "In our tests on five chlorides and bromides, the gap in r²SCAN with a U was up to 1.5 eV too narrow. We have tested no fluoride, whose gap may be several eV too narrow.", "r²SCAN+U can choose the wrong magnetic order, or give one to a crystal that really has none."], "caution": "The crystal's structure or ground state is in some doubt; see the notes after the results.", "values": {"refractive_index_at_long_wavelengths": 1.45, "electronic_permittivity": 2.09, "refractive_index_at_589_nm": 1.45, "refractive_index_at_589_nm_by_polarisation": {"across c": 1.46, "along c": 1.44}, "birefringence_at_long_wavelengths": 0.015, "birefringence_at_589_nm": 0.016, "abbe_number": 87, "onset_of_direct_absorption_at_1_per_μm_eV": 8.1, "onset_above_band_gap_eV": 1.48, "onset_of_direct_absorption_at_10_per_μm_eV": 8.41, "direct_absorption_at_589_nm_per_μm": 0, "efficiency_of_an_ideal_solar_cell_0.5_μm_thick_by_direct_absorption_percent": 0.0}, "structure": {"cell": {"a": 5.57, "c": 10.249}, "sites": [["Sr", "2b", 0, 0, 0], ["Ca", "2c", "1/3", "2/3", 0.25], ["Ni", "2d", "2/3", "1/3", 0.25], ["F", "12i", 0.0311, 0.3689, 0.6397]], "relaxed_in": "r²SCAN+U (U = 2.4 eV on Ni)", "starting_structure": "a calculated one from the Alexandria database"}, "ground_state": {"method": "r²SCAN+U", "program": "dft", "energy_above_hull_meV_per_atom": 71, "magnetic_order": "ferromagnetic", "kind_of_order_is_decided_in_this_method": false}, "notes_on_the_results": {"notes": ["Every transition is moved up by 1.09 eV, which makes the least direct gap 6.62 eV, as in HSE06. That is also its band gap, to within 0.02 eV.", "The transition across r²SCAN+U's least direct gap, at a point near k = (0.54, −0.12, 0.17), is forbidden or nearly so: its Kane energy 2|p|²/m is under 0.01 eV. The first transition at that point whose mean Kane energy is 1 eV or more lies 2.99 eV higher.", "Direct absorption that is under 1 per μm, but can still matter in a thick piece, begins at the least direct gap of 6.62 eV.", "The polarisations' onsets lie close together: their spread, from where one reaches 1 per μm to where all do, is 0.04 eV.", "Up to 14 eV, the mean ε₂, smoothed, has peaks of 0.67 at 8.5 eV, 1.4 at 9.7 eV and 1.9 at 11.7 eV.", "The remaining notes are on the crystal's structure and ground state.", "The magnetic order is undecided, since the lowest states are too close to rank with confidence."]}, "run_times": {"this_property": ["HSE06 single point with band energies (18 atoms, 32 k-points, bands at 3 k-points, spin-polarised): 60 s on 16 vCPUs (AMD EPYC).", "r²SCAN+U single point with independent-particle optics, 2 runs (18 atoms, 196 k-points, spin-polarised): 29 s (1 k-point for the optics, 70 empty bands) and 8.9 min (92 empty bands) on 16 vCPUs (AMD EPYC).", "Together these used 2.8 vCPU-hours."]}}